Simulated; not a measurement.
{"formula": "V3Ga2N", "space_group": "P4_132", "property": "shifts of the vibrations at Γ with pressure", "method": {"name": "harmonic modes at Γ, from force constants by perturbation theory in r²SCAN, in cells with 2% less and more volume, with the shape and atoms relaxed", "program": "The DFT code, with our own scripts for the modes and their slopes", "known_error": "In our only test on a metal, Sb, the slope was nearly twice the measured one, while in 14 insulators without moments, half of 62 measured slopes, all under 10 cm⁻¹ per GPa, were met within 0.4."}, "notes": ["A Grüneisen parameter is −d ln ν/d ln V, and a slope is that times the frequency over the bulk modulus, both at zero pressure and 0 K.", "In our tests, two codes' Grüneisen parameters differed by up to 0.15 for lines above 170 cm⁻¹, and mostly by up to 0.4 for those from 90 to 150, and none under 90 was compared. For a line near 90 cm⁻¹ that pressure softens fast, they were −5.9 and −4.4.", "In our tests on 20 non-magnetic metals in r²SCAN, 1.5 times the k-points along each axis changed the highest line's Grüneisen parameter by 3% or less in 18, and by 10 and 14% in the other two.", "The k-points can move a metal's low modes far: in our tests a denser mesh raised one by half in one metal, and made a large imaginary one real in another."], "caution": "Some of these results are doubtful; see the notes after them.", "values": {"highest_mode_slope_cm-1_per_GPa": 5.1, "highest_mode_gruneisen_parameter": 1.78, "least_gruneisen_parameter_of_modes_from_50_cm-1": 1.2, "modes": [{"frequency_cm-1": 118, "symmetry": "E", "allowed_in": "Raman", "gruneisen_parameter": 2.1, "slope_cm-1_per_GPa": 1.1, "kinetic_energy_and_motion": "Ga 97%"}, {"frequency_cm-1": 129, "symmetry": "T1", "allowed_in": "infrared", "gruneisen_parameter": 2.0, "slope_cm-1_per_GPa": 1.2, "kinetic_energy_and_motion": "Ga 90%"}, {"frequency_cm-1": 161, "symmetry": "T1", "allowed_in": "infrared", "gruneisen_parameter": 1.8, "slope_cm-1_per_GPa": 1.4, "kinetic_energy_and_motion": "V 77%"}, {"frequency_cm-1": 168, "symmetry": "A1", "allowed_in": "Raman", "gruneisen_parameter": 1.2, "slope_cm-1_per_GPa": 0.9, "kinetic_energy_and_motion": "Ga 80%, V 20%"}, {"frequency_cm-1": 170, "symmetry": "A2", "allowed_in": "neither Raman nor infrared", "gruneisen_parameter": 1.6, "slope_cm-1_per_GPa": 1.3, "kinetic_energy_and_motion": "Ga 64%, V 32%"}, {"frequency_cm-1": 170, "symmetry": "T2", "allowed_in": "Raman", "gruneisen_parameter": 1.67, "slope_cm-1_per_GPa": 1.3, "kinetic_energy_and_motion": "Ga 88%"}, {"frequency_cm-1": 190, "symmetry": "T1", "allowed_in": "infrared", "gruneisen_parameter": 1.95, "slope_cm-1_per_GPa": 1.7, "kinetic_energy_and_motion": "Ga 62%, V 35%"}, {"frequency_cm-1": 190, "symmetry": "T2", "allowed_in": "Raman", "gruneisen_parameter": 1.83, "slope_cm-1_per_GPa": 1.6, "kinetic_energy_and_motion": "V 88%"}, {"frequency_cm-1": 198, "symmetry": "A2", "allowed_in": "neither Raman nor infrared", "gruneisen_parameter": 1.75, "slope_cm-1_per_GPa": 1.6, "kinetic_energy_and_motion": "V 58%, Ga 35%"}, {"frequency_cm-1": 208, "symmetry": "E", "allowed_in": "Raman", "gruneisen_parameter": 1.9, "slope_cm-1_per_GPa": 1.9, "kinetic_energy_and_motion": "V 90%"}, {"frequency_cm-1": 220, "symmetry": "E", "allowed_in": "Raman", "gruneisen_parameter": 2.5, "slope_cm-1_per_GPa": 2.6, "kinetic_energy_and_motion": "V 97%"}, {"frequency_cm-1": 221, "symmetry": "T1", "allowed_in": "infrared", "gruneisen_parameter": 1.78, "slope_cm-1_per_GPa": 1.8, "kinetic_energy_and_motion": "Ga 51%, V 47%"}, {"frequency_cm-1": 223, "symmetry": "T2", "allowed_in": "Raman", "gruneisen_parameter": 1.66, "slope_cm-1_per_GPa": 1.7, "kinetic_energy_and_motion": "V 71%, Ga 27%"}, {"frequency_cm-1": 246, "symmetry": "T1", "allowed_in": "infrared", "gruneisen_parameter": 1.88, "slope_cm-1_per_GPa": 2.2, "kinetic_energy_and_motion": "V 85%"}, {"frequency_cm-1": 249, "symmetry": "T1", "allowed_in": "infrared", "gruneisen_parameter": 2.21, "slope_cm-1_per_GPa": 2.6, "kinetic_energy_and_motion": "V 90%"}, {"frequency_cm-1": 253, "symmetry": "T2", "allowed_in": "Raman", "gruneisen_parameter": 1.57, "slope_cm-1_per_GPa": 1.9, "kinetic_energy_and_motion": "Ga 86%"}, {"frequency_cm-1": 254, "symmetry": "E", "allowed_in": "Raman", "gruneisen_parameter": 1.21, "slope_cm-1_per_GPa": 1.4, "kinetic_energy_and_motion": "V 79%, Ga 19%"}, {"frequency_cm-1": 256, "symmetry": "A2", "allowed_in": "neither Raman nor infrared", "gruneisen_parameter": 1.76, "slope_cm-1_per_GPa": 2.1, "kinetic_energy_and_motion": "V 97%"}, {"frequency_cm-1": 283, "symmetry": "T2", "allowed_in": "Raman", "gruneisen_parameter": 1.61, "slope_cm-1_per_GPa": 2.1, "kinetic_energy_and_motion": "V 68%, Ga 31%"}, {"frequency_cm-1": 284, "symmetry": "T1", "allowed_in": "infrared", "gruneisen_parameter": 1.96, "slope_cm-1_per_GPa": 2.6, "kinetic_energy_and_motion": "V 82%, Ga 16%"}, {"frequency_cm-1": 293, "symmetry": "T2", "allowed_in": "Raman", "gruneisen_parameter": 1.61, "slope_cm-1_per_GPa": 2.2, "kinetic_energy_and_motion": "V 50%, Ga 49%"}, {"frequency_cm-1": 296, "symmetry": "A1", "allowed_in": "Raman", "gruneisen_parameter": 1.91, "slope_cm-1_per_GPa": 2.6, "kinetic_energy_and_motion": "V 80%, Ga 20%"}, {"frequency_cm-1": 297, "symmetry": "E", "allowed_in": "Raman", "gruneisen_parameter": 1.66, "slope_cm-1_per_GPa": 2.3, "kinetic_energy_and_motion": "Ga 74%, V 26%"}, {"frequency_cm-1": 310, "symmetry": "T2", "allowed_in": "Raman", "gruneisen_parameter": 1.85, "slope_cm-1_per_GPa": 2.7, "kinetic_energy_and_motion": "V 90%"}, {"frequency_cm-1": 519, "symmetry": "T1", "allowed_in": "infrared", "gruneisen_parameter": 2.01, "slope_cm-1_per_GPa": 4.9, "kinetic_energy_and_motion": "N 80%, V 19%; stretches V–N"}, {"frequency_cm-1": 541, "symmetry": "E", "allowed_in": "Raman", "gruneisen_parameter": 1.8, "slope_cm-1_per_GPa": 4.5, "kinetic_energy_and_motion": "N 93%; stretches V–N"}, {"frequency_cm-1": 544, "symmetry": "T2", "allowed_in": "Raman", "gruneisen_parameter": 1.74, "slope_cm-1_per_GPa": 4.4, "kinetic_energy_and_motion": "N 92%; stretches V–N"}, {"frequency_cm-1": 588, "symmetry": "A2", "allowed_in": "neither Raman nor infrared", "gruneisen_parameter": 2.04, "slope_cm-1_per_GPa": 5.6, "kinetic_energy_and_motion": "N 87%; stretches V–N"}, {"frequency_cm-1": 610, "symmetry": "T1", "allowed_in": "infrared", "gruneisen_parameter": 1.78, "slope_cm-1_per_GPa": 5.1, "kinetic_energy_and_motion": "N 95%; stretches V–N"}], "bulk_modulus_GPa": 214}, "structure": {"cell": {"a": 6.557}, "sites": [["V", "12d", 0.125, 0.2071, 0.4571], ["Ga", "8c", 0.0691, 0.0691, 0.0691], ["N", "4a", 0.375, 0.375, 0.375]], "relaxed_in": "r²SCAN", "starting_structure": "a calculated one from the Materials Project"}, "ground_state": {"method": "r²SCAN", "program": "dft", "energy_above_hull_meV_per_atom": 5, "magnetic_order": "none"}, "notes_on_the_results": {"notes": ["If it's really a metal, free electrons largely hide the infrared lines.", "A separate calculation of its harmonic spectrum, by frozen waves, found no imaginary mode at its own wavevectors."]}, "run_times": {"this_property": ["r²SCAN relaxation in a fixed cell, 3 runs (24 atoms, 500 k-points): from 23 s (2 steps) to 39 s (4 steps) on 16 vCPUs (AMD EPYC), summing to 1.7 min.", "r²SCAN DFPT Γ-point phonons with their ground state, 3 runs (24 atoms, 500 k-points): 71 min to 2.5 h each on 16 vCPUs (AMD EPYC), summing to 5.4 h.", "Together these used 86 vCPU-hours."]}}